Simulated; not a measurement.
{"formula": "CuAg2", "space_group": "I4/mmm", "property": "optical response and colour of a metal", "method": {"name": "r²SCAN", "program": "dft", "known_error": "In our tests on 21 metals, its reflectance near 633 nm missed the measured one by 4 percentage points in the median, but by 19 to 28 in copper, TiN and AuAl₂, and in an earlier test by 38 in VN."}, "notes": ["The spectrum is that of independent particles, without local fields or spin–orbit coupling. The free electrons' damping isn't calculated, but taken as 0.1 eV. The transitions between bands are smeared by 0.1 eV, and their lifetimes, which would smooth peaks and dips, are left out.", "A reflectance is a flat surface's at normal incidence, and the colour is that of its mirror reflection in daylight. They and ε are means over polarisations. The film is free-standing and has that mean ε, and the sunlight is AM1.5G. The sphere is far smaller than the wavelength, and a value for a range is a mean over photon energy.", "r²SCAN puts the filled d bands of Cu and Ag too high, so any transitions from them begin too low, in a true metal by some tenths of an eV.", "The lowest plasmon is taken as the first energy at which ε₁ rises through zero with an ε₂ under 2, or under 5 if that zero is sharp.", "The remaining notes are on the crystal's structure and ground state.", "Another structure of this formula, one from OQMD in space group I4/mmm too but with its atoms arranged differently, lies 21 meV per atom below the crystal."], "values": {"unscreened_plasma_energy_of_free_electrons_eV": 8.62, "least_unscreened_plasma_energy_over_polarisations_eV": 8.31, "polarisation_of_plasmon_and_onset": "none, as they are those of the mean ε", "lowest_plasmon_eV": null, "interband_onset_eV": null, "reflectance_percent": {"450 nm": 60, "550 nm": 81, "633 nm": 92, "650 nm": 93}, "permittivity_at_633_nm": {"ε1": -15, "ε2": 2.6}, "interband_ε2": {"0.5 eV": 15, "0.75 eV": 12, "1 eV": 5.7, "1.25 eV": 2.4, "1.5 eV": 1.4, "2 eV": 1.8, "3 eV": 4.4, "5 eV": 4.1}, "plasmonic_quality_−ε1/ε2_at_633_nm": 5.6, "colour_CIELAB": {"L*": 92, "a*": 1, "b*": 17, "C*": 17}, "sunlight_absorbed_by_an_opaque_piece_percent": 14, "daylight_through_a_10_nm_film_percent": 55, "width_of_hyperbolic_range_eV": 0.0, "absorption_of_a_small_sphere_in_water_um2_per_um3": {"400 to 700 nm": 36, "700 to 1350 nm": 0.63}, "mean_interband_ε2_from_800_to_2500_nm": 6.8}, "structure": {"cell": {"a": 2.865, "c": 33.63}, "sites": [["Cu", "2a", 0, 0, 0], ["Cu", "4e", 0, 0, 0.2293], ["Ag", "4e", 0, 0, 0.1145], ["Ag", "4e", 0, 0, 0.3233], ["Ag", "4e", 0, 0, 0.4476]], "relaxed_in": "r²SCAN", "starting_structure": "a calculated one from the Open Quantum Materials Database"}, "ground_state": {"method": "r²SCAN", "program": "dft", "energy_above_hull_meV_per_atom": 62, "magnetic_order": "none"}, "notes_on_the_results": {"notes": ["The free electrons' plasma energy is 8.62 eV (8.8 across c and 8.3 along c). The mean ε₁ first rises through zero at 3.89 eV, but with an ε₂ of 4.8 that is too damped to count as a plasmon. With such a loss a zero counts only if its width is under a fifth of its energy, and this one's width is more than that energy. The mean ε has no plasmon up to 24 eV.", "Up to 8 eV, the mean ε₂ of the transitions between bands has a local peak of 5.8 at 4.2 eV. It is already over 1 at 0.3 eV, the lowest energy that is looked at, so no onset is given.", "Between 0.5 and 5 eV, a small sphere of it in water absorbs with its most prominent peak at 3.40 eV, where its cross-section for each volume is 86 μm² per μm³ and ε is −2.2 + 3.7i for the polarisation that absorbs most. The sphere's plasmon needs ε₁ near −3.5 and a small ε₂.", "From 3.86 eV to 3.98 eV, ε₁ is negative for one polarisation and positive for another, and that is the widest of several such stretches. But to count as hyperbolic it has to be larger in size than ε₂ in both, and no such range is 0.05 eV wide. Within that stretch it comes nearest at 3.93 eV, where ε is 0.06 + 5.0i across c and −0.08 + 5.2i along c."]}, "run_times": {"this_property": ["r²SCAN single point with independent-particle optics (9 atoms, 484 k-points, 242-point k-mesh for the optics, 133 bands, k·p interpolation between the k-points): 3.2 min on 4 vCPUs (Intel Xeon)."]}}